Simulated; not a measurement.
{"formula": "LiAlSe2", "space_group": "Pna2_1", "property": "Raman spectrum", "method": {"name": "harmonic modes at Γ, from force constants, Born charges and Raman tensors by perturbation theory in r²SCAN, with Placzek's formula for a powder's areas at 532 nm and 300 K, off resonance", "program": "The DFT code, with our own scripts for the modes, their symmetries and their areas", "known_error": "In our tests on 40 insulators, half of 110 measured Raman lines were met within 1.4%, and nine in ten within 7%; the line of largest area was the one that is measured strongest in 8 of 10 crystals (whose spectra we took from memory), and no efficiency was set against a measured one."}, "notes": ["Strongest means of largest area. Widths aren't calculated, and a narrow line may stand taller.", "Only a few kinds of bond are examined in naming a mode's motion, so it may also stretch others.", "The remaining notes are on the crystal's structure and ground state.", "The gap in r²SCAN is typically 20 to 30% too narrow, by our tests."], "values": {"lines_allowed_by_symmetry": 45, "strongest_line_cm-1": 165, "strongest_line_percent_of_area": 49, "strongest_line_efficiency_1e-9_per_cm_per_sr": 300, "total_efficiency_1e-9_per_cm_per_sr": 610, "lines": [{"frequency_cm-1": 60, "symmetry": "A2", "area_percent_of_strongest": 7, "kinetic_energy_and_motion": "Se 87%"}, {"frequency_cm-1": 64, "symmetry": "B1", "area_percent_of_strongest": "<1", "kinetic_energy_and_motion": "Se 87%"}, {"frequency_cm-1": 65, "symmetry": "A1", "area_percent_of_strongest": 4, "kinetic_energy_and_motion": "Se 87%"}, {"frequency_cm-1": 77, "symmetry": "A1", "area_percent_of_strongest": 8, "kinetic_energy_and_motion": "Se 91%"}, {"frequency_cm-1": 85, "symmetry": "A2", "area_percent_of_strongest": 6, "kinetic_energy_and_motion": "Se 87%"}, {"frequency_cm-1": 91, "symmetry": "B2", "area_percent_of_strongest": "<1", "kinetic_energy_and_motion": "Se 90%"}, {"frequency_cm-1": 92, "symmetry": "B1", "area_percent_of_strongest": 3, "kinetic_energy_and_motion": "Se 87%"}, {"frequency_cm-1": 100, "symmetry": "A2", "area_percent_of_strongest": "<1", "kinetic_energy_and_motion": "Se 85%"}, {"frequency_cm-1": 103, "symmetry": "A2", "area_percent_of_strongest": 2, "kinetic_energy_and_motion": "Se 90%"}, {"frequency_cm-1": 106, "symmetry": "A1", "area_percent_of_strongest": 15, "kinetic_energy_and_motion": "Se 79%, Al 18%"}, {"frequency_cm-1": 109, "symmetry": "B2", "area_percent_of_strongest": 1, "kinetic_energy_and_motion": "Se 94%"}, {"frequency_cm-1": 116, "symmetry": "B1", "area_percent_of_strongest": 3, "kinetic_energy_and_motion": "Se 84%"}, {"frequency_cm-1": 129, "symmetry": "B2", "area_percent_of_strongest": 3, "kinetic_energy_and_motion": "Se 89%"}, {"frequency_cm-1": 134, "symmetry": "A1", "area_percent_of_strongest": 11, "kinetic_energy_and_motion": "Se 79%, Al 19%"}, {"frequency_cm-1": 135, "symmetry": "B1", "area_percent_of_strongest": "<1", "kinetic_energy_and_motion": "Se 89%"}, {"frequency_cm-1": 141, "symmetry": "B2", "area_percent_of_strongest": 4, "kinetic_energy_and_motion": "Se 80%, Al 19%"}, {"frequency_cm-1": 144, "symmetry": "A2", "area_percent_of_strongest": 8, "kinetic_energy_and_motion": "Se 84%"}, {"frequency_cm-1": 165, "symmetry": "A1", "area_percent_of_strongest": 100, "kinetic_energy_and_motion": "Se 100%"}, {"frequency_cm-1": 184, "symmetry": "A2", "area_percent_of_strongest": "<1", "kinetic_energy_and_motion": "Se 94%"}, {"frequency_cm-1": 197, "symmetry": "B1", "area_percent_of_strongest": "<1", "kinetic_energy_and_motion": "Se 96%"}, {"frequency_cm-1": 215, "symmetry": "B2", "area_percent_of_strongest": "<1", "kinetic_energy_and_motion": "Se 100%"}, {"frequency_cm-1": 303, "symmetry": "A2", "area_percent_of_strongest": "<1", "kinetic_energy_and_motion": "Li 92%; stretches Li–Se"}, {"frequency_cm-1": 304, "symmetry": "A1", "area_percent_of_strongest": 5, "kinetic_energy_and_motion": "Li 92%; stretches Li–Se"}, {"frequency_cm-1": 309, "symmetry": "B2", "area_percent_of_strongest": "<1", "kinetic_energy_and_motion": "Li 85%; stretches Li–Se"}, {"frequency_cm-1": 313, "symmetry": "B1", "area_percent_of_strongest": "<1", "kinetic_energy_and_motion": "Li 80%; stretches Li–Se"}, {"frequency_cm-1": 316, "symmetry": "A1", "area_percent_of_strongest": 2, "kinetic_energy_and_motion": "Li 87%; stretches Li–Se"}, {"frequency_cm-1": 318, "symmetry": "A2", "area_percent_of_strongest": "<1", "kinetic_energy_and_motion": "Li 83%; stretches Li–Se"}, {"frequency_cm-1": 320, "symmetry": "B1", "area_percent_of_strongest": 1, "kinetic_energy_and_motion": "Li 85%; stretches Li–Se"}, {"frequency_cm-1": 322, "symmetry": "B2", "area_percent_of_strongest": 1, "kinetic_energy_and_motion": "Li 93%; stretches Li–Se"}, {"frequency_cm-1": 324, "symmetry": "A1", "area_percent_of_strongest": 3, "kinetic_energy_and_motion": "Li 66%, Al 21%; stretches Li–Se"}, {"frequency_cm-1": 324, "symmetry": "B1", "area_percent_of_strongest": 1, "kinetic_energy_and_motion": "Li 62%, Al 25%; stretches Li–Se"}, {"frequency_cm-1": 325, "symmetry": "B2", "area_percent_of_strongest": "<1", "kinetic_energy_and_motion": "Li 51%, Al 33%, Se 16%; stretches Li–Se and Al–Se"}, {"frequency_cm-1": 329, "symmetry": "A2", "area_percent_of_strongest": 1, "kinetic_energy_and_motion": "Li 65%, Al 22%; stretches Li–Se"}, {"frequency_cm-1": 331, "symmetry": "A1", "area_percent_of_strongest": 3, "kinetic_energy_and_motion": "Al 59%, Se 23%, Li 18%; stretches Al–Se"}, {"frequency_cm-1": 334, "symmetry": "B1", "area_percent_of_strongest": 1, "kinetic_energy_and_motion": "Al 46%, Li 34%, Se 20%; stretches Al–Se"}, {"frequency_cm-1": 340, "symmetry": "A2", "area_percent_of_strongest": "<1", "kinetic_energy_and_motion": "Al 72%, Se 24%; stretches Al–Se"}, {"frequency_cm-1": 342, "symmetry": "B2", "area_percent_of_strongest": "<1", "kinetic_energy_and_motion": "Al 55%, Li 29%, Se 16%; stretches Al–Se"}, {"frequency_cm-1": 344, "symmetry": "A1", "area_percent_of_strongest": 2, "kinetic_energy_and_motion": "Al 69%, Se 21%; stretches Al–Se"}, {"frequency_cm-1": 364, "symmetry": "B2", "area_percent_of_strongest": "<1", "kinetic_energy_and_motion": "Al 75%, Li 19%; stretches Al–Se"}, {"frequency_cm-1": 368, "symmetry": "A1", "area_percent_of_strongest": 1, "kinetic_energy_and_motion": "Al 83%; stretches Al–Se"}, {"frequency_cm-1": 375, "symmetry": "B2", "area_percent_of_strongest": "<1", "kinetic_energy_and_motion": "Al 85%; stretches Al–Se"}, {"frequency_cm-1": 379, "symmetry": "B1", "area_percent_of_strongest": "<1", "kinetic_energy_and_motion": "Al 77%; stretches Al–Se"}, {"frequency_cm-1": 380, "symmetry": "A2", "area_percent_of_strongest": "<1", "kinetic_energy_and_motion": "Al 63%, Li 29%; stretches Al–Se"}, {"frequency_cm-1": 383, "symmetry": "A2", "area_percent_of_strongest": "<1", "kinetic_energy_and_motion": "Al 81%; stretches Al–Se"}, {"frequency_cm-1": 388, "symmetry": "B1", "area_percent_of_strongest": "<1", "kinetic_energy_and_motion": "Al 80%; stretches Al–Se"}], "optical_modes_by_where_symmetry_allows_them": {"Raman": "12A2", "Raman and infrared": "11A1 + 11B1 + 11B2"}, "mean_electronic_permittivity": 4.55}, "structure": {"cell": {"a": 6.855, "b": 8.284, "c": 6.563}, "sites": [["Li", "4a", 0.0865, 0.1221, 0], ["Al", "4a", 0.0733, 0.626, 0.0037], ["Se", "4a", 0.0644, 0.616, 0.3692], ["Se", "4a", 0.0943, 0.1369, 0.39]], "relaxed_in": "r²SCAN", "starting_structure": "a measured one from the Crystallography Open Database"}, "ground_state": {"method": "r²SCAN", "program": "dft", "energy_above_hull_meV_per_atom": 0, "magnetic_order": "none"}, "notes_on_the_results": {"notes": ["In the vibration at 165 cm⁻¹, with the largest move of an atom taken as 0.1 Å, the first-order changes of length include +0.05 to +0.06 Å for Al–Se (2.39 to 2.40 Å long) and −0.06 Å for Li–Se (2.54 to 2.58 Å long).", "For the three strongest lines, the sites with at least 15% of the kinetic energy are: Se2 (52%) and Se1 (47%) in the A1 line at 165 cm⁻¹; Se2 (66%) and Al (18%) in the A1 line at 106 cm⁻¹; Se1 (53%), Se2 (26%) and Al (19%) in the A1 line at 134 cm⁻¹. An element's sites are numbered in the structure's order.", "Polar modes are given at their transverse frequencies, with only the Raman area that is scattered within about 15 cm⁻¹ of those. Their longitudinal and oblique waves scatter at other frequencies, up to 421 cm⁻¹, and are left out of the lines, the total and the shares.", "A separate calculation of its harmonic spectrum, by frozen waves, found no imaginary mode at its own wavevectors."]}, "run_times": {"this_property": ["r²SCAN DFPT Γ-point phonons, permittivity and Born charges with their ground state (16 atoms, 36 k-points, further k-points of its own for the field's response): 59 s on 16 vCPUs (AMD EPYC).", "r²SCAN DFPT Raman tensors and χ⁽²⁾ with their ground state (16 atoms, 18 k-points, 48-point k-mesh for the density and further k-points of its own for the field's response): 1.9 min on 16 vCPUs (AMD EPYC 9R45).", "Together these used 47 vCPU-minutes."]}}